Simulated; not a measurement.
{"formula": "InGa2As3", "space_group": "Cc", "property": "band gap under pressure", "method": {"name": "r²SCAN+rVV10, from cells of slightly less and more volume with the shape and atoms relaxed, at 0 K", "program": "dft", "known_error": "In our tests of r²SCAN on nine mostly stiff crystals without moments, the gap's dE/d ln V was on average 1.0 eV from the measured one and its dE/dP 7 meV per GPa, though a soft crystal's error per GPa can be many times that."}, "caution": "The crystal's structure or ground state is in some doubt; see the notes after the results.", "structure": {"cell": {"a": 7.085, "b": 12.295, "c": 7.073, "beta": 109.27}, "sites": [["In", "4a", 0, 0.086, 0], ["Ga", "4a", 0.0003, 0.417, -0.0001], ["Ga", "4a", 0.4992, 0.246, -0.0006], ["As", "4a", 0.364, 0.4071, 0.1102], ["As", "4a", 0.3675, 0.2399, 0.6302], ["As", "4a", 0.3918, 0.0817, 0.1321]], "relaxed_in": "r²SCAN+rVV10", "starting_structure": "a calculated one from the Alexandria database"}, "values": {"gap_slope_with_pressure_meV_per_GPa": 101, "gap_slope_with_log_volume_eV": -7.03, "least_direct_gap_slope_with_log_volume_eV": -7.03, "hydrostatic_bulk_modulus_GPa": 69.3}, "ground_state": {"method": "r²SCAN+rVV10", "program": "dft", "energy_above_hull_meV_per_atom": 11, "band_gap_eV": 0.64, "magnetic_order": "none"}, "notes_on_the_results": {"notes": ["With 2% less and more volume (steps of 0.02 in ln V), and the shape and atoms relaxed, the pressure changes by +1.45 and −1.32 GPa, which is a bulk modulus of 69.3 GPa. Each 1% of volume changes a by 0.33%, b by 0.33% and c by 0.34%, and the angles too.", "The r²SCAN+rVV10 gap changes by +141 meV when squeezed and by −140 meV when stretched, so dE/d ln V is −7.03 eV and dE/dP is 101.3 meV per GPa.", "The gap stays direct, so the least direct gap has nearly the same slope.", "The remaining notes are on the crystal's structure and ground state.", "At its size, the gap in r²SCAN+rVV10 is typically 20 to 40% too narrow, by our tests, and can be under half the real one."]}, "run_times": {"this_property": ["r²SCAN+rVV10 relaxation in a fixed cell, 7 runs (12 atoms, 135 k-points): from 16 s (1 step) to 39 s (4 steps) on 16 vCPUs (AMD EPYC), summing to 3.4 min.", "r²SCAN+rVV10 single point with band energies, 3 runs (12 atoms, 100 k-points, bands at 24 k-points): 7 to 11 s each on 16 vCPUs (AMD EPYC), summing to 26 s.", "Together these used 61 vCPU-minutes."]}}